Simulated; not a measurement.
{"formula": "SnGeSe2", "space_group": "Pmc2_1", "property": "relaxed structure and formation energy", "method": {"name": "r²SCAN+rVV10", "program": "dft", "known_error": "On layered crystals in our tests, it missed measured formation enthalpies by 0.08 eV per atom and volumes by 1.9% on average. Its competing phases and elements may have used any of our builds. Put on one zero, their energies agreed within 0.13 meV per atom in nine of ten, but about one magnetic run in fifty ended in another state."}, "notes": ["A learned potential took the relaxation's first steps, and DFT finished it. No distortion of lower symmetry was looked for, except any that an order of spins or orbitals brings, so the crystal may be unstable against one.", "The values with spin–orbit coupling rest on a further run, with no atom moved. All the others leave it out.", "The hull is built from a list of measured and predicted phases of these elements, in the same method. Most of those were relaxed by a learned potential and then loosely by DFT, which in a few left the potential's cell as it was.", "A label such as Se1 counts that element's sites, in the structure's order.", "The formation energy is relative to grey Sn, diamond Ge and trigonal Se.", "Our list of phases has no other structure of this formula, so none was compared.", "The relaxed crystal is itself among the listed phases, one from the Materials Project."], "caution": "Some of these results are doubtful; see the notes after them.", "structure": {"cell": {"a": 3.951, "b": 4.58, "c": 11.187}, "sites": [["Sn", "2a", 0, 0.1354, 0], ["Ge", "2b", 0.5, 0.3762, 0.2366], ["Se", "2a", 0, 0.261, 0.7542], ["Se", "2b", 0.5, 0.2692, 0.4585]], "relaxed_in": "r²SCAN+rVV10", "before_relaxation": {"source": "a calculated one from the Materials Project", "space_group": "Pmc2_1", "cell": {"a": 3.96, "b": 4.677, "c": 11.371}, "sites": [["Sn", "2a", 0, 0.1339, 0], ["Ge", "2b", 0.5, 0.3771, 0.2441], ["Se", "2a", 0, 0.2664, 0.7603], ["Se", "2b", 0.5, 0.2641, 0.4622]]}}, "values": {"formation_energy_eV_per_atom": -0.339, "energy_above_hull_meV_per_atom": 21, "cohesive_energy_eV_per_atom": 3.57, "band_gap_eV": 0.94, "gap_is_direct": false, "least_direct_gap_eV": 1.23, "density_g_per_cm3": 5.73, "volume_Å3_per_atom": 25.3, "magnetic_order": "none", "formation_energy_with_spin_orbit_eV_per_atom": -0.333, "band_gap_with_spin_orbit_eV": 0.87, "least_direct_gap_with_spin_orbit_eV": 1.17, "dimensions_of_bonding": 2, "is_polar": true, "nearest_neighbours_Å": {"Ge–Se": 2.53, "Sn–Se": 2.75}, "neighbours": {"Sn": "6 Se (3 at 2.75 to 2.81 and 3 at 3.37 to 3.40 Å) and 2 Ge at 3.48 Å [1 more Se at 3.97 Å]", "Ge": "3 Se (1 at 2.53 and 2 at 2.59 Å) and 2 Sn at 3.48 Å [GeSe₃, with angles of 93 and 99°]", "Se1": "2 Ge at 2.59 Å and 2 Sn at 2.81 and 3.37 Å", "Se2": "1 Ge at 2.53 Å and 4 Sn (2 at 2.75 and 2 at 3.40 Å)"}, "shortest_distances_of_other_pairs_Å": {"Sn–Sn": 3.95, "Ge–Ge": 3.95}, "lowest_mixture_of_other_formulas": [{"formula": "GeSe", "space_group": "R-3m", "share_of_atoms": 0.5, "formation_energy_eV_per_atom": -0.242, "structure_is_from": "Alexandria"}, {"formula": "SnSe", "space_group": "Pnma", "share_of_atoms": 0.5, "formation_energy_eV_per_atom": -0.478, "structure_is_from": "the Materials Project"}], "energy_above_that_mixture_meV_per_atom": 21}, "notes_on_the_results": {"notes": ["Through its 6 Se, Sn shares edges with 4 Sn and 2 Ge, and corners with 6 Sn (Sn–Se–Sn 136 to 159°) and 4 Ge. Through its 3 Se, Ge shares edges with 2 Sn, and corners with 4 Sn and 2 Ge (Ge–Se–Ge 99°).", "The strongest bonds, judged by their lengths, form layers, and the shortest contact between those is Sn–Se at 3.37 Å.", "The GeSe in the mixture lies 29 meV per atom below a measured form, which is in space group Pnma (COD 1528768).", "No moments survive from a start with parallel spins.", "The band gap is indirect, from the zone-boundary point k = (0, 0.5, 0) to a point near k = (0.5, 0.1, 0). The least direct gap lies at a point near k = (0, 0.45, 0). Here k is in the reciprocal axes of the conventional cell.", "At its size, the gap in r²SCAN+rVV10 is typically 20 to 40% too narrow, by our tests, and can be under half the real one."]}, "run_times": {"relaxation_and_ground_state": ["The learned potential PET-MAD, first guess at the structure, which DFT may not use (8 atoms): 10 s on 4 vCPUs (AMD EPYC).", "r²SCAN+rVV10 single point, 2 runs (8 atoms): 7 s (60 k-points) and 12 s (48 k-points, spin-polarised) on 4 vCPUs (AMD EPYC).", "r²SCAN+rVV10 relaxation, 3 runs (8 atoms): from 28 s (48 k-points, 10 steps) to 51 s (100 k-points, 8 steps) on 4 vCPUs, summing to 1.9 min.", "r²SCAN+rVV10 single point with band energies, 3 runs (8 atoms, 120 k-points): from 18 s (bands at 18 k-points) to 40 s (bands at 44 k-points) on 4 vCPUs (Intel Xeon), summing to 90 s.", "r²SCAN+rVV10+SOC single point with band energies (8 atoms, 60 k-points, bands at 16 k-points): 29 s on 4 vCPUs (AMD EPYC).", "Together these used 17 vCPU-minutes."]}}